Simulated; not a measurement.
{"formula": "TlUO3Cl", "space_group": "P2_1/m", "property": "spin–orbit splittings at the band edges", "method": {"name": "r²SCAN with spin–orbit coupling", "program": "dft", "known_error": "In our tests on 11 semiconductors with no atom heavier than tellurium, r²SCAN's split-off energies were typically 5% under the measured ones (in Carrier and Wei, arXiv:cond-mat/0403409), while its gaps are usually too narrow, and its spin splittings have had only one test against measurement (Sakano et al., arXiv:1205.3005)."}, "notes": ["The bands, and so the gap, were made self-consistent with spin–orbit coupling, with no atom moved.", "The crystal has an inversion, which with time reversal keeps every level twofold, so no band's spins are split.", "Coordinates of k are in the reciprocal axes of the conventional cell.", "The remaining notes are on the crystal's structure and ground state.", "Where empty 5f levels set the gap, that in r²SCAN+rVV10 can be far narrower than a hybrid functional's, and we haven't tested it against measurement.", "With spin–orbit coupling a gap in r²SCAN+rVV10 is usually too narrow, so it needn't be nearer the real one than the gap without."], "structure": {"cell": {"a": 7.295, "b": 4.083, "c": 8.34, "beta": 104.4}, "sites": [["Tl", "2e", 0.1439, 0.25, 0.2434], ["U", "2e", 0.3765, 0.25, 0.8196], ["O", "2e", 0.1547, 0.25, 0.8859], ["O", "2e", 0.5531, 0.25, 0.0867], ["O", "2e", 0.588, 0.25, 0.7411], ["Cl", "2e", 0.7911, 0.25, 0.4274]], "relaxed_in": "r²SCAN+rVV10", "starting_structure": "a calculated one, made by putting other elements into a structure from the Materials Project or the Crystallography Open Database and relaxing it with the learned potential PET-OMat"}, "values": {"r²SCAN_gap_without_the_coupling_eV": 1.92, "r²SCAN_gap_with_the_coupling_eV": 1.55, "valence_top_at": "zone-boundary point k = (0.5, 0, −0.5)", "conduction_bottom_at": "near k = (0.33, 0, 0)", "valence_spin_splitting_meV": 0, "valence_spin_splitting_coefficient_α_eV_Å": 0, "conduction_spin_splitting_meV": 0, "conduction_spin_splitting_coefficient_α_eV_Å": 0}, "ground_state": {"method": "r²SCAN+rVV10", "program": "dft", "energy_above_hull_meV_per_atom": 14, "magnetic_order": "none"}, "notes_on_the_results": {"notes": ["Without the coupling, the valence edge at the zone-boundary point k = (0.5, 0, −0.5) has three levels within 599 meV. With it, the second pair of levels there lies 493 meV lower than the first, and the third 845 meV lower. The closest fit to one threefold level has a split-off energy of 446 meV. That doesn't count as a value, since levels so far apart may be unrelated, and fit by chance.", "Without the coupling, the conduction edge isn't a threefold level that lies clear of the other bands, so it gets no split-off energy."]}, "run_times": {"this_property": ["r²SCAN single point, 2 runs (12 atoms): 8 s (36 k-points) and 17 s (168 k-points) on 4 vCPUs.", "r²SCAN single point with band energies (12 atoms, 36 k-points, bands at 101 k-points): 5 s on 16 vCPUs (AMD EPYC).", "r²SCAN single point with band energies (12 atoms, 36 k-points, bands at 32 k-points): 13 s on 4 vCPUs (Intel Xeon).", "r²SCAN+SOC single point with band energies (12 atoms, 36 k-points, with a search for the band edges over many further k-points): 11 s on 16 vCPUs (AMD EPYC).", "Together these used 6.8 vCPU-minutes."]}}